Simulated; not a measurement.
{"film": "amorphous Ga–Zn oxide (Ga:Zn = 2:1)", "defect": "an oxygen vacancy", "method": "Plane-wave PAW DFT in VASP 6.6.1, with the potentials In_d, Ga_d_GW, Zn, O and H, at 450 eV, in a periodic amorphous cell of about 72 metal atoms, made self-consistent at the one k-point (¼, ¼, ¼). Each run begins with a rough one in PBEsol, which in a charged cell gives a BRMIX warning, as it starts from neutral atoms. Every run is a single point at a structure that r²SCAN relaxed in our DFT code, in a cell that a learned potential had quenched. A defect's structure is a minimum from a search about one site. It needn't be the lowest there, nor its charge the stable one. The cell has one defect for about 100 O, and a uniform background cancels any charge. Its O are matched to the perfect film's by the least movement, which also names any vacant site, and a distance from the defect is from the nearest of that site and its H. The O K edge is the absorption of X-rays by one O's 1s electron, in the dipole approximation, as the mean of three polarisations. The cell is made self-consistent, without spin, with a whole 1s electron or half of one taken from that O and from the cell, in the meta-GGA r²SCAN or LAK. With that density held, the empty levels are found at four special k-points. A line's energy is its level, plus the cost in total energy of the whole hole in the same functional, plus one constant for each method, which puts crystalline ZnO's highest peak at 537.6 eV, the median of seven published spectra, which span 1.1 eV. Lines are Gaussians, 1 eV wide at half height, and there are no vibrations or excitations of a second electron. Everything is for 528 to 548 eV. The edge is where the cross-section first reaches 0.25 Mb, the mean energy is weighted by it, and a peak is a maximum that stands out by 3% of the highest. An initial-state shift is the depth of r²SCAN's 1s level with no hole, less the mean in the perfect cell. For that, the levels of the half of the atoms that lie furthest from the defect are aligned with the perfect cell's. The O is the hydroxyl's, or at a vacancy the one within 4 Å whose level the vacancy changes most, up or down. It's compared with the O at the same site of the perfect film. A film's spectrum would be the mean over all its O. The initial-state shifts aren't corrected for the charged defect's periodic images or background. In, Ga and Zn count as bonded to O within 2.65, 2.35 and 2.5 Å, and to H within 2.45, 2.2 and 2.25, and H to O within 1.3.", "film's_making": "The film is modelled by 8 cubic, periodic and stoichiometric cells of 168 atoms, with no surface and no hydrogen of their own. A learned potential cooled each from a melt, at 10 K/ps from 1,900 to 700 K, at no pressure. r²SCAN relaxed the cells to zero pressure, though a cube keeps a shear stress of about 1 GPa, and aged them: it put a vacancy (neutral, and +2) or a proton at each O, or a hydride beside each metal atom, relaxed, undid that and relaxed again, and kept any form that was over 0.04 eV lower with no O–O or metal–metal bond. A wider search can still find lower ones. A sputtered or ALD film isn't made so, and its structure may differ.", "known_errors": "At three sites in r²SCAN with a whole hole, a 3×3×3 mesh in place of the four k-points changed the cross-section by 1% on average, and moved the edge and peaks by at most 0.1 eV, though a faint peak can come or go. No larger cell was tried, and no second code has repeated a spectrum.", "lab_check": "Six measured peaks of crystalline β-Ga₂O₃, In₂O₃ and Mg(OH)₂ were compared with our nearest ones. On the scale that we had fixed beforehand, from the highest peaks of ZnO and MgO, r²SCAN's with a whole hole were 1.0 eV off on average, or 30% of the peaks' spacing, which misses our bar of 15%. That matched different peaks of MgO, so after seeing the spectra we set the scale here on ZnO alone. On it the miss is 0.5 eV (15%) with a whole hole in either functional, which is no fresh test. Half a hole does as well on the oxides, but gives no separate first peak in the hydroxide. The heights weren't checked, and we found no measured spectrum of a film like these or of a defect.", "series": "O K edges: oxygen vacancies in amorphous Ga–Zn oxide (Ga:Zn = 2:1)", "cell": {"name": "cell 2, site 126", "atoms_with_no_defect": "Ga48 Zn24 O96", "side_Å": 12.77, "film's_density_g/cm³": 5.08}, "charge": "+2", "metals_about_the_vacant_site_in_the_perfect_film": "Ga2Zn2", "atoms_within_4_Å_of_the_defect_or_described_below,_by_their_numbers_in_this_cell,_xyz_in_Å": "the vacant site: 0.00 0.00 0.00; O 101: -0.14 0.01 -1.74; Ga 8: -0.64 -1.54 -0.76; Zn 54: 1.48 -0.11 1.71; O 127: 2.38 -0.31 0.07; Zn 63: 1.95 0.24 -1.66; Ga 24: -1.01 2.22 1.00; O 144: -1.92 -1.70 0.63; O 131: 0.63 -2.69 -0.10; O 136: 0.46 1.86 2.08; O 83: -0.57 2.75 -0.68; O 121: 0.47 -1.47 2.58; Zn 53: -0.04 1.88 -2.37; O 122: -2.56 1.19 1.10; Ga 20: -2.88 -0.51 1.68; O 119: -1.57 -2.28 -2.16; Ga 43: 0.39 -3.09 1.66; Zn 48: -1.21 -0.66 -3.36; O 82: 2.01 2.17 -2.13; O 106: 2.99 1.08 2.25", "about_this_form": ["The film doesn't go back once this defect is undone, so its changes include a lasting rearrangement."], "O": "atom 101", "is": "the most changed O within 4 Å", "neighbours_(and_how_many_O_each_metal_has)": "Ga at 1.90 Å (4 O), Zn at 1.98 Å (4 O), Zn at 2.05 Å (4 O), Zn at 2.10 Å (4 O)", "from_the_defect_Å": 1.75, "in_the_perfect_film": "Zn at 1.81 Å (4 O), Zn at 1.84 Å (4 O), Zn at 1.91 Å (5 O)", "moved_from_there_Å": 1.4, "initial-state_shift_in_r²SCAN_eV": 0.6, "of_which_the_change_from_the_perfect_film_eV": 1.83, "absorption_in_the_perfect_film": {"cross-section_in_Mb_at_every_0.5_eV_from_528_eV": {"r²SCAN, whole hole": "0.00 0.00 0.00 0.00 0.01 0.03 0.11 0.24 0.38 0.51 0.63 0.72 0.74 0.75 0.76 0.74 0.67 0.62 0.64 0.70 0.70 0.63 0.63 0.66 0.65 0.54 0.49 0.48 0.43 0.39 0.40 0.40 0.42 0.50 0.57 0.60 0.58 0.50 0.47 0.47 0.43", "r²SCAN, half a hole": "0.00 0.00 0.00 0.01 0.02 0.06 0.14 0.25 0.37 0.47 0.58 0.66 0.69 0.79 0.83 0.78 0.71 0.71 0.78 0.82 0.77 0.74 0.76 0.77 0.74 0.68 0.64 0.58 0.51 0.50 0.47 0.45 0.49 0.58 0.66 0.69 0.63 0.60 0.61 0.57 0.53", "LAK, whole hole": "0.00 0.00 0.00 0.00 0.02 0.08 0.18 0.31 0.42 0.54 0.63 0.68 0.71 0.73 0.73 0.70 0.63 0.59 0.62 0.68 0.68 0.62 0.62 0.65 0.59 0.48 0.45 0.45 0.40 0.38 0.40 0.41 0.43 0.49 0.56 0.59 0.54 0.47 0.46 0.46 0.42"}, "peaks_in_eV_(and_Mb)": {"r²SCAN, whole hole": "535.0 (0.76), 537.7 (0.72), 539.7 (0.67), 545.5 (0.60)", "r²SCAN, half a hole": "534.9 (0.83), 537.4 (0.82), 539.4 (0.77), 545.4 (0.69)", "LAK, whole hole": "535.0 (0.73), 537.7 (0.69), 539.5 (0.65), 545.5 (0.59)"}, "edge_eV": {"r²SCAN, whole hole": 531.53, "r²SCAN, half a hole": 531.48, "LAK, whole hole": 531.26}, "mean_energy_eV": {"r²SCAN, whole hole": 539.19, "r²SCAN, half a hole": 539.46, "LAK, whole hole": 539.06}}, "absorption_with_the_defect": {"cross-section_in_Mb_at_every_0.5_eV_from_528_eV": {"r²SCAN, whole hole": "0.00 0.00 0.00 0.00 0.00 0.00 0.02 0.07 0.32 0.88 1.03 0.82 0.70 0.72 0.69 0.70 0.78 0.82 0.92 1.05 0.93 0.71 0.59 0.51 0.49 0.52 0.52 0.49 0.49 0.50 0.48 0.44 0.41 0.37 0.34 0.34 0.34 0.32 0.29 0.29 0.30", "r²SCAN, half a hole": "0.00 0.00 0.00 0.00 0.00 0.00 0.02 0.09 0.31 0.62 0.90 0.93 0.86 0.80 0.76 0.76 0.75 0.82 1.00 1.22 1.19 0.97 0.78 0.68 0.68 0.69 0.64 0.61 0.65 0.66 0.61 0.56 0.49 0.43 0.43 0.44 0.43 0.38 0.35 0.35 0.36", "LAK, whole hole": "0.00 0.00 0.00 0.00 0.00 0.01 0.03 0.13 0.53 0.97 0.87 0.69 0.66 0.69 0.67 0.70 0.76 0.81 0.89 0.97 0.87 0.69 0.56 0.48 0.48 0.50 0.48 0.47 0.49 0.49 0.46 0.43 0.40 0.36 0.35 0.34 0.34 0.32 0.30 0.29 0.30"}, "peaks_in_eV_(and_Mb)": {"r²SCAN, whole hole": "532.8 (1.05), 537.5 (1.05), 540.7 (0.53)", "r²SCAN, half a hole": "533.3 (0.95), 537.7 (1.24), 542.3 (0.67)", "LAK, whole hole": "532.6 (0.98), 537.5 (0.97), 542.3 (0.50)"}, "edge_eV": {"r²SCAN, whole hole": 531.91, "r²SCAN, half a hole": 531.9, "LAK, whole hole": 531.71}, "mean_energy_eV": {"r²SCAN, whole hole": 538.48, "r²SCAN, half a hole": 538.85, "LAK, whole hole": 538.43}}, "change_from_the_perfect_film_eV": {"edge": {"r²SCAN, whole hole": 0.38, "r²SCAN, half a hole": 0.42, "LAK, whole hole": 0.45}, "mean energy": {"r²SCAN, whole hole": -0.71, "r²SCAN, half a hole": -0.61, "LAK, whole hole": -0.64}}, "run_times": ["r²SCAN ground state, with core levels and field gradients, in VASP, 2 runs (167 to 168 atoms): 451 to 714 s each on 16 vCPUs (AMD EPYC, Intel Xeon).", "r²SCAN single point with a core hole, and its absorption at that density, in VASP, 2 runs (167 to 168 atoms): 1,823 to 2,299 s each on 16 vCPUs (AMD EPYC, Intel Xeon).", "r²SCAN single point with half a core hole, and its absorption at that density, in VASP, 2 runs (167 to 168 atoms): 2,346 to 3,384 s each on 16 vCPUs (AMD EPYC).", "LAK single point with a core hole, and its absorption at that density, in VASP, 2 runs (167 to 168 atoms): 1,431 to 2,583 s each on 16 vCPUs (AMD EPYC, Intel Xeon).", "LAK ground state, with core levels and field gradients, in VASP, 2 runs (167 to 168 atoms): 470 to 537 s each on 16 vCPUs (AMD EPYC)."]}